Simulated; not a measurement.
{"formula": "Ni3(SeO3)3·H2O", "space_group": "P-1", "property": "band gap", "method": {"name": "HSE06, without phonons or spin–orbit coupling", "program": "dft", "known_error": "In our tests on 44 magnetic insulators of 3d metals, HSE06 missed the measured gap, mostly an edge of absorption, by 0.7 eV on average, and was usually too wide."}, "notes": ["Whether the gap is direct is judged in the zone of the magnetic cell, which is twice as large as the crystal's primitive cell and folds its bands.", "Excitations within a partly filled d shell can absorb light far below this gap.", "The remaining notes are on the crystal's structure and ground state.", "r²SCAN+U can choose the wrong magnetic order, or give one to a crystal that really has none."], "caution": "The crystal's structure or ground state is in some doubt; see the notes after the results.", "structure": {"cell": {"a": 8, "b": 8.17, "c": 8.43, "alpha": 69.49, "beta": 62.62, "gamma": 67.87}, "sites": [["Ni", "1a", 0, 0, 0], ["Ni", "1h", 0.5, 0.5, 0.5], ["Ni", "2i", 0.1523, 0.5374, 0.3008], ["Ni", "2i", 0.2103, 0.3669, 0.8898], ["H", "2i", 0.4406, 0.3132, 0.0919], ["H", "2i", 0.4633, 0.6217, 0.8189], ["Se", "2i", 0.0676, 0.7368, 0.7363], ["Se", "2i", 0.2981, 0.1702, 0.5605], ["Se", "2i", 0.3246, 0.8297, 0.2027], ["O", "2i", 0.0373, 0.4462, 0.1701], ["O", "2i", 0.0503, 0.1914, 0.0623], ["O", "2i", 0.096, 0.3276, 0.5252], ["O", "2i", 0.1983, 0.7873, 0.1106], ["O", "2i", 0.2091, 0.0161, 0.7437], ["O", "2i", 0.2925, 0.6049, 0.7399], ["O", "2i", 0.306, 0.6372, 0.3768], ["O", "2i", 0.364, 0.2906, 0.6456], ["O", "2i", 0.4138, 0.3757, 0.1863], ["O", "2i", 0.4445, 0.2244, 0.9523]], "relaxed_in": "r²SCAN+U (U = 2.4 eV on Ni)", "starting_structure": "a measured one from the Crystallography Open Database"}, "values": {"band_gap_eV": 4.55, "gap_type": "indirect, but nearly direct", "least_direct_gap_eV": 4.56, "sizes_of_the_largest_moments_within_atomic_spheres_μB": {"Ni": 1.73}}, "measured": ["Measured: ordered moment 2 μB (triclinic selenite hydrate, for Ni, 2 K, neutron powder diffraction).", "Measured: ordered moment 2.3 μB (triclinic selenite hydrate, for Ni, 2 K, neutron powder diffraction)."], "ground_state": {"method": "r²SCAN+U", "program": "dft", "energy_above_hull_meV_per_atom": 0, "band_gap_eV": 3.43, "magnetic_order": "antiferromagnetic", "kind_of_order_is_decided_in_this_method": false}, "notes_on_the_results": {"notes": ["The remaining notes are on the crystal's structure and ground state.", "The magnetic order is undecided, since the lowest states are too close to rank with confidence.", "In rougher runs, whose k-points may differ, another magnetic order lies only 1.2 meV per Ni above the one that is given, and has a gap in r²SCAN+U that is about 0.3 eV narrower."]}, "run_times": {"this_property": ["HSE06 single point with band energies (72 atoms, 4 k-points, bands at 6 k-points, spin-polarised): 2.4 min on 32 vCPUs (AMD EPYC)."]}}